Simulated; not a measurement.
{"formula": "Er(IO3)3·2H2O", "space_group": "P-1", "property": "Bader charges", "method": {"name": "r²SCAN+rVV10, with Bader's analysis of the density", "program": "our DFT code", "known_error": "In our tests on ten compounds of lanthanides with 4f in the core, our DFT code's charge on the lanthanide was 0.03 to 0.08 e higher than VASP's, and no other element's differed by more."}, "notes": ["Sites are numbered by element in the order of the structure's list, and are given only where an element's atoms differ by 0.05 e or more.", "A Bader charge is not an oxidation state: in a salt it's usually smaller, and in an alloy it also counts how the atoms share the space.", "Our own script averages the atoms' charges, and gives any maximum of the density on a bond between two like atoms of a non-metal or metalloid to those atoms.", "The values leave out spin–orbit coupling.", "The remaining notes are on the crystal's structure and ground state.", "Er is calculated as trivalent, with its 4f electrons held in the core, so their moment and levels are left out. Its PAW file is pslibrary's, regenerated with an added f projector that was set by agreement with VASP.", "The gap in r²SCAN+rVV10 is usually too narrow, but the 4f levels that are left out, above all Pr's and Tb's, can really lie inside a wide gap, and make the real one narrower still.", "The ground state's values with spin–orbit coupling are our DFT code's without it, plus the changes that VASP finds in r²SCAN, since our DFT code can't add it with our PAW files that hold 4f electrons in the core."], "structure": {"cell": {"a": 7.245, "b": 7.402, "c": 9.255, "alpha": 79.38, "beta": 84.27, "gamma": 71.41}, "sites": [["Er", "2i", 0.227, 0.1597, 0.176], ["H", "2i", 0.0207, 0.5756, 0.1311], ["H", "2i", 0.1927, 0.5432, 0.2385], ["H", "2i", 0.3722, 0.2606, 0.4325], ["H", "2i", 0.3236, 0.0658, 0.4778], ["I", "2i", 0.1649, 0.7517, 0.4857], ["I", "2i", 0.2351, 0.9015, 0.865], ["I", "2i", 0.4012, 0.3464, 0.8045], ["O", "2i", 0.0774, 0.9756, 0.3514], ["O", "2i", 0.1122, 0.7237, 0.8589], ["O", "2i", 0.1349, 0.4807, 0.1785], ["O", "2i", 0.1908, 0.9178, 0.0605], ["O", "2i", 0.2105, 0.2812, 0.9304], ["O", "2i", 0.2572, 0.4342, 0.6447], ["O", "2i", 0.2852, 0.1916, 0.4136], ["O", "2i", 0.3199, 0.6042, 0.3559], ["O", "2i", 0.34, 0.82, 0.5719], ["O", "2i", 0.4841, 0.7407, 0.8829], ["O", "2i", 0.4942, 0.9015, 0.2293]], "relaxed_in": "r²SCAN+rVV10", "starting_structure": "a calculated one from the Materials Project"}, "values": {"mean_charges_e": {"Er": 2.31, "H": 0.64, "I": 2.71, "O": -1.18}, "charges_of_unlike_sites_e": {"O1": -1.2, "O2": -1.16, "O3": -1.28, "O4": -1.17, "O5": -1.21, "O6": -1.11, "O7": -1.26, "O8": -1.13, "O9": -1.13, "O10": -1.16, "O11": -1.19}, "mean_basin_volumes_Å3": {"Er": 12.1, "H": 1.7, "I": 16.8, "O": 14.7}}, "ground_state": {"method": "r²SCAN+rVV10", "program": "our DFT code", "energy_above_hull_meV_per_atom": 0, "magnetic_order_without_4f_moments": "none"}, "run_times": {"this_property": ["Our DFT code, r²SCAN+rVV10 single point with Bader charges (38 atoms, 90 k-points): 55 s on 16 vCPUs (AMD EPYC)."]}}